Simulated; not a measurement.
{"material": "amorphous SiO₂/largely crystalline HfO₂ with an oxide layer of 75% Y and 25% Mg", "family": "dipole layers between amorphous silica and largely crystalline hafnia", "design": {"dopant": "Mg", "codopant": "Y", "share": 75}, "added_cations_1e14_per_cm2": {"Mg": 1.81, "Y": 5.44}, "method": "Learned potentials made this structure. NEP89 quenched the two films, and PET-MAD relaxed them, and then, with every mass set to 25 u, melted the middle of the stack at 5000 K, held it at 3200 K for 4.5 ps, cooled it to 1400 K in 9 ps and then to 100 K, and relaxed it. r²SCAN at 500 eV (PAW, Γ point, dipole correction) then relaxed it for up to 12 steps, towards 0.12 eV/Å. Atoms tagged 0 stayed where the potentials put them, and those tagged 2 moved as one body. The undoped stacks' and crystalline oxides' values were calculated beforehand in the DFT code, with the same PAW files. A threshold shift is the vacuum step of a blank, which is the same stack with a layer of HfO₂, less this stack's.", "check_against_measurements": "This method missed its check: for six elements, differences between mean shifts were 0.32 V off, where 0.25 was allowed and predicting no change gives 0.44. That supports a large change's direction, and not its size. The other quantities are unchecked. Measured with Y alone, in other stacks: −0.14 V for 0.1 nm of its oxide, and −0.22 V for 0.7 nm (Zheng et al., IEEE Transactions on Electron Devices, 2022).", "limits": "There is no silicon channel, gate metal or fixed charge, and the layer was put at the interface by hand. The potentials have no explicit long-range electrostatics. PET-MAD's energies favour large dipoles more than r²SCAN's do, so it probably exaggerates differences between layers. The slab's free faces can set its gap. The melt's height is fixed by an assumed volume for each oxide, which the added thickness mostly repeats.", "note": "This is one small glass. Its step scatters from glass to glass by 0.6 to 1.2 V, depending on the layer, so only the mean of many is a prediction. A state's shares are as the DFT code divides it among the atoms, and another division would give other shares.", "zero_of_the_shifts": "The blank only adds HfO₂ to HfO₂, which should shift nothing, yet its vacuum step lies 0.26 ± 0.05 V from that of the stack with no layer, for an unknown cause. So the zero of these shifts is unsure by about that much, and those from the blank were mostly more negative than the measured ones.", "threshold_shift_of_all_cells_V": {"mean": -0.417, "standard_error": 0.074, "cells": 127, "mean_from_the_stack_with_no_layer": -0.151}, "r2SCAN": {"vacuum_step_hafnia_less_silica_eV": -1.281, "slab_gap_eV": 4.187, "highest_filled_state_shares": {"O": 0.95, "Si": 0.0, "Hf": 0.05, "Mg": 0.0, "Y": 0.0}, "lowest_empty_state_shares": {"O": 0.41, "Si": 0.0, "Hf": 0.59, "Mg": 0.0, "Y": 0.0}, "threshold_shift_V": -0.147, "largest_force_left_eV_per_angstrom": 0.531, "dopants": {"Mg": {"effective_coordination_number": 4.16, "oxygen_bond_angstrom": 2.055, "share_of_its_oxygens_on_Si": 0.33, "share_of_its_oxygens_on_Hf": 0.78}, "Y": {"effective_coordination_number": 5.46, "oxygen_bond_angstrom": 2.293, "share_of_its_oxygens_on_Si": 0.56, "share_of_its_oxygens_on_Hf": 0.6}}, "Si_O_Si_bridges": 41, "oxygens_on_one_Si": 15, "O_O_bonds": 0}, "structure_from_the_learned_potentials": {"cell_angstrom": [10.5, 10.5, 29.0], "elements": "O Si Si Si O O O Si O O O Si Si O Si O Si Si Si O Si O O Si O O O Si Si O O O O O Si O O Si O O Si O O O O Si O O Si O O O O Si O Si O O O Si Si O O Si O O O O O O O O O O O O O O O Hf O O O Hf O O O Hf O O Hf O Hf O O O O Hf O O O Hf O O Hf O O Hf Hf Hf O O O Hf O Hf O O O O O Hf Hf Hf Hf O O O Hf Hf O O Hf O O O Hf Hf Hf O Hf O O O Mg O Y Y O O O O Mg O Y Y Y Y O O O O O", "tags": "0011110000011011100100011010011000111010011111001101010011111000110111101221211111121212122121112112222112212112212122121212211112221222112122211111111111111111111", "positions_angstrom": [[3.377, 3.662, 5.986], [4.443, 4.417, 6.969], [7.27, 6.701, 9.112], [0.844, 1.977, 16.448], [3.03, 9.033, 15.575], [1.703, 8.565, 12.406], [4.053, 10.207, 8.434], [3.452, 9.07, 7.431], [10.32, 10.194, 5.799], [0.429, 7.787, 7.082], [9.6, 4.135, 7.297], [2.924, 9.702, 12.437], [3.021, 0.545, 9.628], [0.727, 4.237, 5.342], [3.418, 3.477, 15.284], [3.894, 1.865, 9.924], [0.632, 7.842, 11.394], [1.226, 7.245, 8.431], [0.24, 4.218, 8.416], [4.803, 3.13, 16.124], [5.361, 7.169, 6.914], [0.87, 9.965, 8.254], [9.397, 2.346, 5.308], [8.558, 9.136, 10.559], [1.399, 1.086, 9.711], [4.699, 8.564, 6.527], [8.014, 3.373, 11.038], [9.644, 3.925, 5.71], [10.428, 0.563, 8.929], [0.68, 6.281, 11.698], [9.228, 10.422, 9.767], [4.219, 6.012, 6.847], [7.773, 5.666, 7.941], [6.551, 6.678, 5.922], [0.448, 5.334, 13.006], [1.678, 4.297, 13.234], [10.302, 3.696, 9.895], [0.819, 9.331, 6.754], [3.043, 4.92, 15.939], [2.749, 7.837, 8.269], [1.814, 3.294, 6.188], [8.305, 7.908, 9.503], [4.012, 3.499, 13.733], [10.1, 5.96, 17.907], [5.585, 3.723, 10.727], [3.199, 4.552, 12.682], [6.019, 4.172, 6.577], [0.948, 5.666, 8.527], [6.946, 5.78, 14.252], [6.744, 4.71, 12.963], [9.992, 1.498, 7.676], [9.733, 8.674, 11.705], [1.41, 1.772, 5.778], [4.168, 3.441, 10.019], [2.364, 9.515, 6.303], [7.235, 5.285, 6.432], [4.22, 9.21, 13.248], [3.17, 4.134, 11.108], [0.781, 7.95, 9.818], [9.605, 3.27, 11.348], [6.875, 4.47, 11.317], [4.112, 3.984, 8.494], [5.928, 7.349, 8.442], [10.37, 1.303, 6.094], [7.064, 5.871, 10.506], [9.718, 4.413, 12.541], [1.483, 3.366, 7.786], [7.271, 9.567, 11.359], [3.205, 10.057, 10.901], [10.035, 1.852, 11.931], [3.606, 6.038, 13.062], [8.346, 4.826, 5.315], [4.817, 7.118, 17.424], [3.39, 5.302, 21.874], [10.388, 0.051, 21.871], [8.649, 1.01, 20.112], [6.888, 7.829, 21.684], [5.746, 5.45, 15.285], [2.838, 9.1, 18.656], [1.436, 9.045, 16.996], [5.351, 6.204, 20.072], [1.702, 0.675, 17.188], [7.379, 2.48, 16.187], [10.389, 3.828, 23.26], [10.022, 1.787, 17.61], [8.637, 2.534, 23.631], [10.485, 8.896, 18.301], [1.639, 1.165, 22.154], [3.404, 5.312, 18.571], [5.138, 7.787, 23.639], [3.39, 3.827, 23.257], [1.856, 7.047, 16.885], [5.14, 1.164, 22.154], [0.2, 9.151, 15.4], [1.607, 6.742, 19.856], [8.56, 6.227, 20.133], [3.387, 2.576, 21.67], [5.6, 1.911, 17.762], [5.185, 0.895, 19.848], [1.643, 4.974, 23.691], [3.389, 0.049, 21.868], [8.639, 6.42, 22.171], [1.638, 2.534, 23.624], [7.117, 7.328, 13.765], [1.47, 5.192, 17.739], [8.639, 10.231, 23.688], [10.39, 5.304, 21.878], [7.003, 10.163, 19.748], [10.388, 9.084, 23.266], [10.214, 2.377, 19.546], [7.05, 0.502, 17.951], [5.139, 2.533, 23.626], [10.381, 2.58, 21.673], [6.791, 7.773, 17.948], [5.139, 4.973, 23.689], [5.028, 5.129, 17.188], [10.38, 7.831, 21.685], [8.636, 7.788, 23.646], [7.713, 8.601, 16.434], [6.888, 2.577, 21.671], [4.36, 0.502, 17.025], [8.638, 1.167, 22.156], [7.121, 4.858, 19.749], [5.141, 6.416, 22.167], [6.89, 3.826, 23.259], [1.528, 1.21, 20.007], [5.521, 8.77, 19.21], [0.422, 6.378, 14.248], [3.685, 0.317, 15.091], [3.389, 9.082, 23.263], [6.891, 5.302, 21.876], [1.64, 10.23, 23.685], [10.158, 7.368, 19.433], [5.138, 10.229, 23.686], [1.636, 7.788, 23.638], [8.641, 4.975, 23.692], [3.761, 7.377, 19.243], [3.123, 0.62, 18.912], [6.889, 9.082, 23.265], [3.635, 2.482, 18.5], [1.639, 6.417, 22.168], [6.89, 0.049, 21.871], [3.387, 7.827, 21.682], [8.135, 8.588, 19.227], [6.109, 2.705, 14.643], [0.662, 3.674, 16.576], [9.103, 7.744, 14.947], [10.438, 0.33, 13.403], [5.494, 0.817, 14.382], [2.291, 0.371, 13.391], [1.138, 3.856, 19.3], [8.636, 3.675, 19.118], [3.065, 3.723, 19.899], [8.448, 10.053, 14.194], [2.633, 7.023, 14.745], [8.565, 0.398, 16.328], [6.479, 9.464, 13.311], [8.832, 4.155, 16.876], [7.098, 5.747, 17.824], [2.435, 2.202, 15.459], [8.328, 5.495, 15.098], [5.835, 3.78, 18.572], [10.392, 1.47, 15.211]]}, "structure_after_r2SCAN": {"cell_angstrom": [10.5, 10.5, 29.0], "elements": "O Si Si Si O O O Si O O O Si Si O Si O Si Si Si O Si O O Si O O O Si Si O O O O O Si O O Si O O Si O O O O Si O O Si O O O O Si O Si O O O Si Si O O Si O O O O O O O O O O O O O O O Hf O O O Hf O O O Hf O O Hf O Hf O O O O Hf O O O Hf O O Hf O O Hf Hf Hf O O O Hf O Hf O O O O O Hf Hf Hf Hf O O O Hf Hf O O Hf O O O Hf Hf Hf O Hf O O O Mg O Y Y O O O O Mg O Y Y Y Y O O O O O", "tags": "0011110000011011100100011010011000111010011111001101010011111000110111101221211111121212122121112112222112212112212122121212211112221222112122211111111111111111111", "positions_angstrom": [[3.377, 3.662, 5.986], [4.443, 4.417, 6.969], [7.24, 6.676, 9.098], [0.551, 2.189, 15.924], [2.836, 9.343, 15.253], [1.509, 8.523, 12.344], [4.053, 10.207, 8.434], [3.452, 9.07, 7.431], [10.32, 10.194, 5.799], [0.429, 7.787, 7.082], [9.6, 4.135, 7.297], [2.78, 9.584, 12.274], [2.968, 0.498, 9.585], [0.727, 4.237, 5.342], [3.197, 3.716, 14.843], [3.815, 1.819, 9.936], [0.42, 7.838, 11.353], [1.226, 7.245, 8.431], [0.24, 4.218, 8.416], [4.626, 3.455, 15.659], [5.361, 7.169, 6.914], [0.87, 9.965, 8.254], [9.397, 2.346, 5.308], [8.436, 9.171, 10.407], [1.36, 1.088, 9.717], [4.699, 8.564, 6.527], [7.836, 3.381, 10.927], [9.644, 3.925, 5.71], [10.428, 0.563, 8.929], [0.149, 6.324, 11.73], [9.146, 10.387, 9.593], [4.219, 6.012, 6.847], [7.773, 5.666, 7.941], [6.551, 6.678, 5.922], [0.138, 5.325, 13.025], [1.502, 4.446, 13.036], [10.206, 3.769, 9.874], [0.819, 9.331, 6.754], [2.774, 5.127, 15.525], [2.749, 7.837, 8.269], [1.814, 3.294, 6.188], [8.306, 7.842, 9.472], [3.839, 3.728, 13.329], [9.76, 6.315, 17.229], [5.361, 3.702, 10.785], [2.94, 4.749, 12.337], [6.019, 4.172, 6.577], [0.948, 5.666, 8.527], [6.57, 6.0, 13.946], [6.483, 4.711, 12.864], [9.992, 1.498, 7.676], [9.583, 8.778, 11.6], [1.41, 1.772, 5.778], [4.012, 3.404, 9.974], [2.364, 9.515, 6.303], [7.235, 5.285, 6.432], [4.064, 8.997, 13.049], [2.881, 4.186, 10.825], [0.738, 7.912, 9.811], [9.433, 3.246, 11.241], [6.692, 4.456, 11.23], [4.112, 3.984, 8.494], [5.928, 7.349, 8.442], [10.37, 1.303, 6.094], [6.913, 5.857, 10.462], [9.533, 4.239, 12.553], [1.483, 3.366, 7.786], [7.108, 9.604, 11.101], [3.103, 9.882, 10.742], [9.832, 1.763, 11.593], [3.339, 6.248, 12.613], [8.346, 4.826, 5.315], [4.384, 7.364, 16.856], [3.025, 5.7, 21.297], [10.024, 0.448, 21.294], [8.317, 1.329, 19.555], [6.524, 8.227, 21.106], [5.219, 6.016, 14.82], [2.425, 9.453, 18.222], [1.163, 9.312, 16.488], [4.942, 6.571, 19.471], [1.417, 0.921, 16.662], [7.078, 2.64, 15.747], [10.025, 4.226, 22.682], [9.719, 2.053, 17.075], [8.273, 2.932, 23.054], [10.028, 9.2, 17.617], [1.274, 1.562, 21.576], [2.987, 5.54, 18.084], [4.774, 8.184, 23.062], [3.025, 4.224, 22.679], [1.757, 7.371, 16.611], [4.776, 1.561, 21.576], [-0.067, 9.258, 14.894], [1.21, 7.109, 19.35], [8.235, 6.511, 19.557], [3.023, 2.973, 21.093], [5.394, 2.174, 17.271], [4.864, 1.243, 19.34], [1.278, 5.372, 23.113], [3.024, 0.446, 21.29], [8.274, 6.818, 21.594], [1.274, 2.932, 23.047], [6.968, 7.429, 13.317], [1.103, 5.459, 17.058], [8.275, 10.628, 23.11], [10.025, 5.702, 21.301], [6.644, 10.372, 19.252], [10.024, 9.481, 22.689], [9.883, 2.637, 19.005], [6.766, 0.72, 17.474], [4.775, 2.93, 23.048], [10.017, 2.977, 21.095], [6.331, 8.011, 17.462], [4.775, 5.371, 23.112], [4.646, 5.329, 16.864], [10.016, 8.228, 21.107], [8.272, 8.185, 23.068], [7.246, 8.785, 15.922], [6.523, 2.975, 21.094], [4.124, 0.776, 16.644], [8.274, 1.565, 21.579], [6.804, 5.109, 19.25], [4.777, 6.813, 21.59], [6.526, 4.224, 22.682], [1.212, 1.608, 19.452], [5.132, 9.142, 18.627], [0.019, 6.259, 14.321], [3.422, 0.63, 14.742], [3.025, 9.48, 22.685], [6.527, 5.7, 21.298], [1.276, 10.627, 23.107], [9.769, 7.683, 18.804], [4.774, 10.627, 23.108], [1.272, 8.185, 23.06], [8.276, 5.373, 23.114], [3.227, 7.646, 18.647], [2.884, 0.936, 18.458], [6.525, 9.479, 22.688], [3.269, 2.782, 17.903], [1.275, 6.814, 21.59], [6.526, 0.447, 21.294], [3.022, 8.225, 21.105], [7.767, 8.823, 18.682], [5.885, 2.894, 14.113], [0.364, 3.865, 15.951], [8.855, 7.755, 14.732], [10.244, 0.249, 13.064], [5.203, 1.005, 13.939], [2.167, 0.384, 13.049], [0.708, 4.191, 18.626], [8.293, 3.944, 18.566], [2.593, 3.966, 19.294], [8.177, 10.256, 13.844], [3.21, 7.279, 14.566], [8.317, 0.532, 15.909], [6.276, 9.597, 13.031], [8.567, 4.244, 16.368], [6.637, 5.982, 17.373], [2.239, 2.434, 14.999], [7.836, 5.654, 14.892], [5.469, 3.983, 18.216], [10.146, 1.587, 14.723]]}, "run_times": ["melt and quench of 2 cells with the learned potential PET-MAD, 64 runs (163 atoms): 2,088 to 6,359 s each on 4 vCPUs (AMD EPYC, Intel Xeon).", "r²SCAN relaxation, 127 runs (163 atoms): 118 to 863 s each on 16 vCPUs (AMD EPYC, Intel Xeon).", "HSE06 single point, 4 runs (163 atoms): 732 to 803 s each on 16 vCPUs (AMD EPYC, Intel Xeon)."]}